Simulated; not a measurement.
{"formula": "Sr2CuO3", "space_group": "Immm", "property": "barrier to an ion's migration", "of": {"ion": "Sr", "charge": 2, "mechanism": "vacancy", "path": "the easiest"}, "method": {"name": "r²SCAN in a supercell, on paths from nudged elastic bands in the learned potential PET-OMat", "program": "The DFT code, with UPET 0.3.1 and ASE 3.30 for the paths", "known_error": "For doubly charged ions in magnets we have compared only two barriers with measurements, and r²SCAN+U was within the measured range for Co in CoO, and 0.4 eV above it for Ni in NiO, where half of that came from a saddle that ended in a higher electronic state."}, "notes": ["The barrier is the least energy, above the lowest form of one isolated vacancy, at which the hops that were found join into an endless path. The energy to make the vacancy, its binding to other defects, and zero-point motion are left out.", "The supercell has 96 atoms and repeats every 10.5 Å, with the crystal's lattice held. The vacancy is made by removing Sr²⁺, against a uniform background charge, so no polaron goes with it.", "The potential's own values and the size corrections come from structures that the learned potential PET-OMat relaxed and DFT didn't. The potential was trained on PBE, and has no notion of charge.", "Each energy has its own size correction, for the strain between the defect and its periodic copies, which the potential finds in a cell of 288 atoms. By a sum over point charges, the charge's interaction with its copies makes the barrier too high by about 0.6 eV divided by the static permittivity, which wasn't calculated.", "Fixed settings of the search for hops, unless a run says otherwise: BFGS relaxes the defect's forms to 0.015 eV/Å or for 150 steps, whichever comes first. A band starts with 5 to 9 images between its ends, and has springs of 1 eV/Å² and the improved tangent. FIRE moves it to 0.3 eV/Å or for 25 steps, and then, with its top image climbing and looser limits for the others, to 0.04 eV/Å or for 80 steps. A band that passes a resting place is split there. A top image that hasn't settled is then moved on its own, by BFGS. A hop is given up if its ends relax to other places, if over 0.12 eV/Å is left on its top image, or if an atom jumps over 2.2 Å between images. In a larger cell BFGS relaxes each form and saddle to 0.01 eV/Å or for 110 steps, with a saddle kept from moving along its band. Any band still running 120 minutes into the search is stopped, and so is any relaxation at 180 minutes.", "Fixed settings of DFT's correction of a hop: it takes up to 10 quasi-Newton steps, which start from the potential's force constants and move no atom over 0.2 Å. They end once the next is predicted to change the energy by under 0.02 eV, or 0.06 after the last that is allowed, and that change is added. A saddle whose first forces reach 0.15 eV/Å (rms) is also tested by a step off it, if any step is left.", "The remaining notes are on the crystal's structure and ground state.", "r²SCAN can choose the wrong magnetic order, or give one to a crystal that really has none."], "caution": "Some of these results are doubtful; see the notes after them.", "structure": {"cell": {"a": 3.51, "b": 3.915, "c": 12.64}, "sites": [["Sr", "4i", 0, 0, 0.3528], ["Cu", "2a", 0, 0, 0], ["O", "2d", 0.5, 0, 0.5], ["O", "4i", 0, 0, 0.1544]], "relaxed_in": "r²SCAN", "starting_structure": "a measured one from the Crystallography Open Database"}, "values": {"barrier_eV": 1.42, "path_crosses_the_crystal": "along a", "hops_calculated_in_DFT": [{"between": "two Sr sites", "length_Å": 3.51, "direction": "along a", "saddle_above_the_lowest_form_eV": 1.42}], "neighbours_of_the_moving_ion": {"at_the_limiting_saddle": "5 O at 2.29 to 2.66 Å and 2 Cu at 3.05 Å", "nearest_other_atom_there": "Sr at 3.07 Å", "nearest_O_there_had_they_not_moved": "1.99 to 2.70 Å", "nearest_O_when_it_is_on_its_lattice_site": "7 at 2.51 to 2.63 Å"}, "size_correction_in_the_barrier_eV": -0.08, "by_the_learned_potential_alone": {"barrier_eV": 1.46, "energies_along_the_limiting_hop_without_size_correction_eV": [0.0, 0.31, 0.92, 1.39, 1.54, 1.39, 0.92, 0.31, 0.0], "limiting_hop_bows_by_Å": 0.5}}, "ground_state": {"method": "r²SCAN", "program": "dft", "energy_above_hull_meV_per_atom": 0, "magnetic_order": "antiferromagnetic"}, "notes_on_the_results": {"notes": ["The supercell's net moment is 0.0 μB with the vacancy at rest, and 0.0 at the saddle. Each was started from one pattern of spins, and other states of the spins or orbitals, which weren't searched, could shift the barrier.", "On the potential's vacancy and saddle, r²SCAN found forces of 0.16 eV/Å (rms). Relaxing them in r²SCAN moved atoms by up to 0.04 Å. That took 1 step for the vacancy and 1 step for the saddle.", "By the potential alone, on structures that it relaxed and with its size corrections, joining hops into one network in the ab plane takes 0.82 eV more than its own easiest path.", "Joining hops into one network in all three directions takes 2.44 eV, by a calculation that rests partly on structures which only the potential relaxed.", "To the potential this lattice is squeezed, with a mean pressure of 2.9 GPa, which can shift its own values. PET-OMat takes no spins as input, and learned mostly from parallel ones.", "In the supercell the potential has 1.54 eV for the saddle that limits its own easiest path, and on the same structures, with no atom moved, a second potential, MACE-MPA-0, has 1.55 eV.", "The search follows a limited number of forms and hops, and can miss a lower path. Of 6 candidate hops, 4 were followed to a saddle.", "The remaining notes are on the crystal's structure and ground state.", "Without a U, the gap in r²SCAN of a compound with moments on an open d shell can be several times too narrow."]}, "run_times": {"this_property": ["The learned potential PET-OMat, relaxations and nudged elastic bands for a vacancy's hops (95 atoms, at least 4 paths, minima and saddles relaxed again with 287 atoms): 3.2 min on 16 vCPUs (AMD EPYC).", "The learned potential PET-OMat, finite-difference Hessian to precondition DFT's steps, 2 runs (95 atoms): 76 s each on 4 vCPUs (AMD EPYC).", "r²SCAN single point, 5 runs (95 atoms, 1 k-point, spin-polarised, charged cell): 27 to 29 s each on 16 vCPUs (AMD EPYC), summing to 2.3 min.", "Together these used 99 vCPU-minutes."]}}